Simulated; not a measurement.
{"formula": "TaCoGe", "space_group": "F-43m", "property": "Bader charges", "method": {"name": "r²SCAN, with Bader's analysis of the density", "program": "our DFT code", "known_error": "In our tests on over 100 crystals, our DFT code's and VASP's mean charges of an element differed by 0.01 e in the median, and by about 0.3 e at most, in perchlorates, where our DFT code's match a calculation with all the electrons."}, "notes": ["A Bader charge is not an oxidation state: in a salt it's usually smaller, and in an alloy it also counts how the atoms share the space.", "Our own script averages the atoms' charges, and gives any maximum of the density on a bond between two like atoms of a non-metal or metalloid to those atoms.", "The values leave out spin–orbit coupling.", "The remaining notes are on the crystal's structure and ground state.", "In an intermetallic compound, boride, carbide or silicide of a transition metal, the gap in r²SCAN can be too wide as well as too narrow."], "values": {"mean_charges_e": {"Ta": 1.38, "Co": -0.94, "Ge": -0.43}, "mean_basin_volumes_Å3": {"Ta": 14.4, "Co": 13.9, "Ge": 17.2}}, "structure": {"cell": {"a": 5.663}, "sites": [["Ta", "4a", 0, 0, 0], ["Co", "4c", 0.25, 0.25, 0.25], ["Ge", "4b", 0.5, 0.5, 0.5]], "relaxed_in": "r²SCAN", "starting_structure": "a calculated one from the Alexandria database"}, "ground_state": {"method": "r²SCAN", "program": "our DFT code", "energy_above_hull_meV_per_atom": 0, "magnetic_order": "none"}, "run_times": {"this_property": ["Our DFT code, r²SCAN single point with Bader charges (3 atoms, 9×9×9 k-mesh): 9 s on 4 vCPUs (AMD EPYC)."]}}